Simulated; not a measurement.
{"formula": "Cs2WBr6", "space_group": "Fm-3m", "property": "electronic permittivity and Born charges", "method": {"name": "HSE06 perturbation theory, with the ions held, on the structure from r²SCAN+U+rVV10 (U = 3 eV on W), in its magnetic order and averaged over that order's domains", "program": "dft", "known_error": "In our tests of HSE06 on 15 magnetic insulators, beside four in which it gave no value or didn't finish, the electronic permittivity was typically 6% from the measured one, and no crystal's mean error was much over 10%, except in two compounds of Eu, whose values were 20 and 51% too high, but no tested crystal had a moment on a 4d or 5d metal."}, "notes": ["The indices and the reflectance, at normal incidence, hold well below the gap and above the vibrations, and the polarisability is by Clausius and Mossotti's relation.", "Tensors have x along a and y in the plane of a and b, and a Born tensor is that of the atom at its site's listed position, with a row for each direction of the field.", "The structure's stability wasn't tested in HSE06.", "The values leave out spin–orbit coupling.", "The remaining notes are on the crystal's structure and ground state.", "The magnetic orders were compared without spin–orbit coupling, which is strong on W, and can change which is lowest.", "r²SCAN+U+rVV10 can choose the wrong magnetic order, or give one to a crystal that really has none."], "caution": "Some of these results are doubtful; see the notes after them.", "values": {"electronic_permittivity": 3.54, "refractive_index": 1.88, "principal_refractive_indices": [1.882, 1.882, 1.882], "birefringence": 0.0, "reflectance_below_the_gap": 0.094, "electronic_polarisability_Å3_per_formula_unit": 33.3, "electronic_permittivity_tensor": [[3.54, 0, 0], [0, 3.54, 0], [0, 0, 3.54]], "born_charges_e": [{"site": "Cs", "mean": 1.34}, {"site": "W", "mean": 3.69}, {"site": "Br", "mean": -1.06, "tensor": [[-1.89, 0, 0], [0, -0.65, 0], [0, 0, -0.65]]}]}, "structure": {"cell": {"a": 10.678}, "sites": [["Cs", "8c", 0.25, 0.25, 0.25], ["W", "4a", 0, 0, 0], ["Br", "24e", 0.2397, 0, 0]], "relaxed_in": "r²SCAN+U+rVV10 (U = 3 eV on W)", "starting_structure": "a measured one from the Crystallography Open Database"}, "ground_state": {"method": "r²SCAN+U+rVV10", "program": "dft", "energy_above_hull_meV_per_atom": 0, "magnetic_order": "antiferromagnetic"}, "notes_on_the_results": {"notes": ["Those differ slightly, which adds to the error of any difference between the runs, and can by itself fail a check.", "The field's k-mesh was a little too coarse. So HSE06's response is corrected by half of the change that PBEsol+U shows from that mesh to a converged one, since HSE06's electronic permittivity changed by about that share in our tests. Uncorrected, the mean electronic permittivity is 3.53.", "The remaining notes are on the crystal's structure and ground state.", "The spins lie 7.6 Å or more apart and hardly couple, so they would be paramagnetic at all but the lowest temperatures.", "The gap in r²SCAN+U+rVV10 may be too narrow, but a U on Mo or W can also open a gap in a crystal that is really a metal."]}, "run_times": {"this_property": ["HSE06 single point (18 atoms, 15 k-points, spin-polarised): 12 min on 16 vCPUs (Intel Xeon).", "HSE06 DFPT permittivity and Born charges with their ground state (18 atoms, 15 k-points, spin-polarised): 55 min on 32 vCPUs (Intel Xeon).", "PBEsol+U single point, 4 runs (18 atoms, spin-polarised): from 9 s (15 k-points, light settings) to 21 s (18 k-points) on 4 vCPUs (Intel Xeon), summing to 62 s.", "PBEsol+U single point (18 atoms, 64 k-points, spin-polarised): 16 s on 16 vCPUs (Intel Xeon).", "PBEsol+U search for the lowest filling of the orbitals, 2 runs (18 atoms, 4 k-points, spin-polarised, light settings): 7 s to 2.0 min each on 4 vCPUs (Intel Xeon).", "PBEsol+U single point with band energies, 2 runs (18 atoms, 64 k-points, spin-polarised): 21 s (bands at 13 k-points) and 27 s (bands at 60 k-points) on 16 vCPUs (Intel Xeon).", "PBEsol+U DFPT permittivity and Born charges with their ground state (18 atoms, 15 k-points, spin-polarised): 2.4 min on 16 vCPUs (Intel Xeon).", "PBEsol+U DFPT permittivity and Born charges with their ground state (18 atoms, 24 k-points, further k-points of its own for the field's response, spin-polarised): 89 s on 16 vCPUs (Intel Xeon).", "Together these used 34 vCPU-hours."]}}